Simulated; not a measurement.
{"formula": "TaSe2", "space_group": "P-6m2", "property": "Bader charges", "method": {"name": "r²SCAN+rVV10, with Bader's analysis of the density", "program": "our DFT code", "known_error": "In our tests on over 100 crystals, our DFT code's and VASP's mean charges of an element differed by 0.01 e in the median, and by about 0.3 e at most, in perchlorates, where our DFT code's match a calculation with all the electrons."}, "notes": ["A Bader charge is not an oxidation state: in a salt it's usually smaller, and in an alloy it also counts how the atoms share the space.", "Our own script averages the atoms' charges, and gives any maximum of the density on a bond between two like atoms of a non-metal or metalloid to those atoms.", "Electrons between the atoms, as in an electride, count as an atom's unless the density has a maximum there.", "The values leave out spin–orbit coupling.", "The remaining notes are on the crystal's structure and ground state.", "The magnetic orders were compared without spin–orbit coupling, which is strong on Ta, and can change which is lowest."], "caution": "The crystal's structure or ground state is in some doubt; see the notes after the results.", "structure": {"cell": {"a": 3.455, "c": 25.871}, "sites": [["Ta", "1a", 0, 0, 0], ["Ta", "1d", "1/3", "2/3", 0.5], ["Ta", "2g", 0, 0, 0.2492], ["Se", "2g", 0, 0, 0.4356], ["Se", "2h", "1/3", "2/3", 0.0643], ["Se", "2i", "2/3", "1/3", 0.185], ["Se", "2i", "2/3", "1/3", 0.3137]], "relaxed_in": "r²SCAN+rVV10", "starting_structure": "a calculated one from the Materials Project"}, "values": {"mean_charges_e": {"Ta": 1.64, "Se": -0.82}, "mean_basin_volumes_Å3": {"Ta": 13.9, "Se": 26.5}}, "ground_state": {"method": "r²SCAN+rVV10", "program": "our DFT code", "energy_above_hull_meV_per_atom": 0, "magnetic_order": "ferromagnetic", "kind_of_order_is_decided_in_this_method": false}, "notes_on_the_results": {"notes": ["The remaining notes are on the crystal's structure and ground state.", "The magnetic order is undecided, since the lowest states are too close to rank with confidence. DFT often gives a metal weak moments that the real one lacks, so this one's may not be real.", "Spin–orbit coupling takes the ground state's density of states at the Fermi level from 0.45 to 0.61 per eV per atom. So large a change may come from a sharp peak, and is then unreliable.", "Spin–orbit coupling takes the ground state's largest spin moment from 0.41 to 0.27 μB."]}, "run_times": {"this_property": ["Our DFT code, r²SCAN+rVV10 single point with Bader charges (12 atoms, 392 k-points, spin-polarised): 62 s on 16 vCPUs (AMD EPYC)."]}}